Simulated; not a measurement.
{"formula": "ZrGeTe4", "space_group": "Cmc2_1", "property": "the band gap in the modified Becke–Johnson potential, a semilocal stand-in for a hybrid", "method": {"name": "the mBJ potential, starting from the crystal as relaxed in r²SCAN+rVV10", "program": "VASP 6.6.1", "run_in": "mBJ", "in_general": "Tran and Blaha's potential (2009) is made for gaps. It is self-consistent on the ground state's structure and magnetic order, without spin–orbit coupling. In our tests against measured gaps, it erred by 0.2 eV without bias for 29 common s–p semiconductors, where r²SCAN was 0.55 too low. mBJ averaged 0.7 too low for wide-gap insulators, 0.4 for empty d shells and 1.3 for copper(I). Open d shells can be far off. VASP gives the potential and its levels, and our own scripts find the band edges.", "caveats": ["The authors of mBJ fitted its two parameters to the measured band gaps of 23 solids, and this crystal may have been among them."]}, "values": {"band_gap_in_mBJ_in_eV": 0.53, "excess_of_the_least_direct_gap_over_the_band_gap_in_mBJ_in_eV": 0.09}, "structure": {"cell": {"a": 4.007, "b": 16.194, "c": 11.078}, "sites": [["Zr", "4a", 0, 0.1529, 0], ["Ge", "4a", 0, 0.2716, 0.1911], ["Te", "4a", 0, 0.1208, 0.7264], ["Te", "4a", 0, 0.2217, 0.4233], ["Te", "4a", 0, 0.3994, 0.6859], ["Te", "4a", 0, 0.4815, 0.4698]], "relaxed_in": "r²SCAN+rVV10", "starting_structure": "a measured one from the Crystallography Open Database"}, "notes_on_the_results": {"notes": ["Band gap in mBJ, by VASP, on the structure that r²SCAN+rVV10 gave: 0.53 eV, indirect, from the zone-boundary point k = (0, 1, 0) to the zone-boundary point k = (0, 0, 0.5). The least direct gap is 0.62 eV, at the zone-boundary point k = (0, 1, 0). Here k is in the reciprocal axes of the conventional cell.", "The potential's strength c, which follows from the cell's mean of |∇ρ|/ρ, is 1.19. Becke and Johnson's own potential has c = 1.", "Band gap in r²SCAN+rVV10 itself, by our DFT code in the ground state: 0.46 eV, indirect, from the zone-boundary point k = (0, 1, 0) to the zone-boundary point k = (0, 0, 0.5)."]}, "run_times": {"this_calculation": ["VASP, mBJ ground state and band-edge search (12 atoms, 81 k-points): 6.0 min on 16 vCPUs (AMD EPYC)."]}}